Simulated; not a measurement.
{"formula": "C36H34N2NiO6", "space_group": "P-1", "property": "band gap", "method": {"name": "HSE06, without phonons or spin–orbit coupling", "program": "dft", "known_error": "In our tests on 44 magnetic insulators of 3d metals, HSE06 missed the measured gap, mostly an edge of absorption, by 0.7 eV on average, and was usually too wide."}, "notes": ["The least direct gap is taken within one spin.", "Excitations within a partly filled d shell can absorb light far below this gap.", "Coordinates of k are in the reciprocal axes of the conventional cell.", "The remaining notes are on the crystal's structure and ground state.", "r²SCAN+rVV10 can choose the wrong magnetic order, or give one to a crystal that really has none."], "caution": "The crystal's structure or ground state is in some doubt; see the notes after the results.", "structure": {"cell": {"a": 6.087, "b": 7.267, "c": 17.142, "alpha": 98.08, "beta": 96.13, "gamma": 95.54}, "sites": [["N", "2i", 0.3899, 0.3959, 0.9136], ["H", "2i", 0.0294, 0.9046, 0.2555], ["H", "2i", 0.023, 0.7043, 0.5196], ["H", "2i", 0.0323, 0.3516, 0.2348], ["H", "2i", 0.1448, 0.5638, 0.9467], ["H", "2i", 0.2006, 0.5584, 0.8469], ["H", "2i", 0.1867, 0.7262, 0.679], ["H", "2i", 0.2293, 0.5428, 0.3583], ["H", "2i", 0.2788, 0.317, 0.7201], ["H", "2i", 0.2819, 0.4866, 0.0854], ["H", "2i", 0.3359, 0.0281, 0.3629], ["H", "2i", 0.3269, 0.9274, 0.4959], ["H", "2i", 0.3253, 0.7349, 0.1047], ["H", "2i", 0.3245, 0.3332, 0.4634], ["H", "2i", 0.393, 0.6863, 0.9244], ["H", "2i", 0.395, 0.1307, 0.9402], ["H", "2i", 0.3819, 0.9116, 0.8037], ["H", "2i", 0.4124, 0.6003, 0.1794], ["Ni", "1a", 0, 0, 0], ["C", "2i", 0.028, 0.8612, 0.3136], ["C", "2i", 0.0213, 0.7497, 0.462], ["C", "2i", 0.1453, 0.2644, 0.6728], ["C", "2i", 0.1532, 0.3219, 0.5981], ["C", "2i", 0.1931, 0.1159, 0.1302], ["C", "2i", 0.1995, 0.9316, 0.374], ["C", "2i", 0.1946, 0.8748, 0.4482], ["C", "2i", 0.2022, 0.3338, 0.2551], ["C", "2i", 0.2749, 0.5604, 0.9079], ["C", "2i", 0.2955, 0.2487, 0.9402], ["C", "2i", 0.3112, 0.2083, 0.2081], ["C", "2i", 0.3124, 0.4405, 0.3238], ["C", "2i", 0.3425, 0.4487, 0.5835], ["C", "2i", 0.3581, 0.7087, 0.698], ["C", "2i", 0.395, 0.6073, 0.1158], ["C", "2i", 0.4111, 0.44, 0.5102], ["C", "2i", 0.4644, 0.5767, 0.6526], ["C", "2i", 0.4685, 0.8151, 0.7673], ["O", "2i", 0.0117, 0.8683, 0.8861], ["O", "2i", 0.1082, 0.2434, 0.9643], ["O", "2i", 0.2968, 0.0293, 0.0788]], "relaxed_in": "r²SCAN+rVV10", "starting_structure": "a measured one from the Crystallography Open Database"}, "values": {"band_gap_eV": 2.66, "gap_type": "indirect", "valence_top_at": "Γ", "conduction_bottom_at": "zone-boundary point k = (0.5, −0.5, 0)", "least_direct_gap_eV": 2.85, "least_direct_gap_at": "zone-boundary point k = (0.5, −0.5, 0)"}, "ground_state": {"method": "r²SCAN+rVV10", "program": "dft", "energy_above_hull_meV_per_atom": 165, "band_gap_eV": 2.07, "magnetic_order": "ferromagnetic", "kind_of_order_is_decided_in_this_method": false}, "notes_on_the_results": {"notes": ["Both edges belong to the majority spin.", "The remaining notes are on the crystal's structure and ground state.", "The magnetic order is undecided, since the lowest states are too close to rank with confidence."]}, "run_times": {"this_property": ["HSE06 single point with band energies (79 atoms, 12 k-points, bands at 7 k-points, spin-polarised): 75 s on 32 vCPUs (AMD EPYC)."]}}